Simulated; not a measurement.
{"formula": "Y5ZrSb6", "space_group": "C2/m", "property": "electric field gradients and quadrupole couplings", "method": {"name": "r²SCAN+rVV10", "program": "dft", "known_error": "In our tests on 74 crystals, 83 quadrupole couplings of various elements lay typically 10% from the measured ones, and within 25% four times in five, though small ones can be far off."}, "notes": ["The gradients are for atoms at rest. Vzz is the tensor's principal value of largest size. A coupling is the size of eQVzz/h, for the isotope's tabulated quadrupole moment Q (Stone, IAEA, INDC(NDS)-0833, 2021). A site's number counts its element's sites in the structure's order.", "Spin–orbit coupling is left out, which can move the gradients at and beside Sb. In our tests it moved some heavy elements' by next to nothing, and Bi's in Bi₂Se₃ by over half."], "caution": "Some of these results are doubtful; see the notes after them.", "values": {"sites": {"Y1": {"Vzz_1e21_V_per_m2": 2.2, "asymmetry": 0.61}, "Y2": {"Vzz_1e21_V_per_m2": -1.21, "asymmetry": 0.01}, "Y3": {"Vzz_1e21_V_per_m2": -0.56, "asymmetry": 0.09}, "Zr": {"Vzz_1e21_V_per_m2": 0.29, "asymmetry": 0.13, "isotope": "91Zr", "quadrupole_coupling_size_MHz": 1.22, "highest_NQR_line_MHz": 0.364}, "Sb1": {"Vzz_1e21_V_per_m2": 3.59, "asymmetry": 0.2, "Vzz_axis": "along its bonds to Y and Zr", "isotope": "121Sb", "quadrupole_coupling_size_MHz": 47.2, "highest_NQR_line_MHz": 14.0}, "Sb2": {"Vzz_1e21_V_per_m2": 3.17, "asymmetry": 0.16, "Vzz_axis": "along its bonds to Y and Zr", "isotope": "121Sb", "quadrupole_coupling_size_MHz": 41.7, "highest_NQR_line_MHz": 12.4}}}, "structure": {"cell": {"a": 7.48, "b": 12.967, "c": 7.485, "beta": 109.48}, "sites": [["Y", "2a", 0, 0, 0], ["Y", "4g", 0, 0.3297, 0], ["Y", "4h", 0, 0.1655, 0.5], ["Zr", "2d", 0, 0.5, 0.5], ["Sb", "4i", 0.2585, 0, 0.7471], ["Sb", "8j", 0.2432, 0.3376, 0.7435]], "relaxed_in": "r²SCAN+rVV10", "starting_structure": "a calculated one from the Alexandria database"}, "ground_state": {"method": "r²SCAN+rVV10", "program": "dft", "energy_above_hull_meV_per_atom": 22, "magnetic_order": "none"}, "notes_on_the_results": {"notes": ["By Löwdin's projections, Sb1's p orbital along the axis of Vzz holds 1.31 electrons, and the two across it 1.33 each on average; Sb2's p orbital along the axis of Vzz holds 1.31 electrons, and the two across it 1.33 each on average. These counts move charge from anions to cations, so they compare only between sites with like neighbours, and to about 0.03 electron. In our tests an imbalance of under 0.2 electron followed the gradient poorly.", "At Y1, Y2, Y3 and Zr, a coarser mesh of k-points may change the gradient by up to a quarter, or by 0.04 × 10²¹ V/m² where it is small."]}, "run_times": {"this_property": ["r²SCAN+rVV10 single point with electric field gradients, 2 runs (12 atoms): 16 s (288 k-points) and 24 s (576 k-points) on 16 vCPUs (AMD EPYC).", "r²SCAN+rVV10 single point (12 atoms, 288 k-points): 23 s on 16 vCPUs (AMD EPYC).", "Together these used 17 vCPU-minutes."]}}